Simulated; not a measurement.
{"formula": "LaFe2Al9", "space_group": "P6/mmm", "property": "magnetic ordering temperature, exchange couplings and magnons", "method": {"name": "r²SCAN linear response, with a classical Monte Carlo", "program": "The DFT code and UppASD 6.0.2"}, "notes": ["The spins are turned slightly, with all the electrons free to relax, and the energy is mapped on E = −Σ J e·e over pairs of unit vectors, so a positive J favours parallel spins.", "The Curie–Weiss temperature is much rougher than an ordering temperature, and can have the wrong sign where couplings compete.", "A coupling's neighbours are the number of such pairs that an atom of its first site has, on average.", "The remaining notes are on the crystal's structure and ground state.", "r²SCAN puts the magnetic metals Cr, Fe and Co too low in energy beside many of their compounds, so one that has been made can seem unstable, most of all where that element is among its competing phases.", "r²SCAN can give a metal moments that are too large, or that the real one lacks, and can choose the wrong order."], "caution": "Some of these results are doubtful; see the notes after them.", "values": {"neel_temperature_K": 304, "mean_field_temperature_K": 360, "curie_weiss_temperature_K": -92, "model_keeps_the_order": true, "magnon_bandwidth_meV": 475, "fastest_magnon_speed_km_per_s": 210, "slowest_magnon_speed_km_per_s": 110, "mean_spins_with_what_they_induce_μB": {"Fe": 0.55}, "chief_couplings": [{"pair": "Fe–Fe", "distance_Å": 3.89, "neighbours": 2, "spins": "opposed", "J_meV": -8.2}, {"pair": "Fe–Fe", "distance_Å": 4.53, "neighbours": 3, "spins": "parallel", "J_meV": 7.5}, {"pair": "Fe–Fe", "distance_Å": 5.97, "neighbours": 6, "spins": "opposed", "J_meV": -4.5}, {"pair": "Fe–Fe", "distance_Å": 7.78, "neighbours": 2, "spins": "parallel", "J_meV": 2.0}, {"pair": "Fe–Fe", "distance_Å": 7.85, "neighbours": 6, "spins": "parallel", "J_meV": -1.3}, {"pair": "Fe–Fe", "distance_Å": 8.76, "neighbours": 12, "spins": "opposed", "J_meV": -1.3}, {"pair": "Fe–Fe", "distance_Å": 9.0, "neighbours": 6, "spins": "parallel", "J_meV": 1.4}]}, "structure": {"cell": {"a": 7.854, "c": 3.888}, "sites": [["La", "1a", 0, 0, 0], ["Fe", "2c", "1/3", "2/3", 0], ["Al", "3f", 0.5, 0, 0], ["Al", "6m", 0.2137, 0.4274, 0.5]], "relaxed_in": "r²SCAN", "starting_structure": "a calculated one from the Open Quantum Materials Database"}, "ground_state": {"method": "r²SCAN", "program": "dft", "energy_above_hull_meV_per_atom": 33, "magnetic_order": "antiferromagnetic"}, "notes_on_the_results": {"notes": ["The state that began with all its spins parallel has lost its moments, and lies 15 meV per spin above this order in r²SCAN, which is far less than parallel spins do in the model. So its spins don't follow the model, and none of these values can be relied on.", "In this calculation it is a metal.", "All of one atom's couplings add up to: Fe +93.1 meV. In such a sum each counts as positive where it favours this order. The model fades them out between 12 and 24 Å, and each sum is of the faded ones, though the chief couplings are given whole. In the model, parallel spins lie 58 meV per spin above this order, with the structure held.", "In the model this order is stable against every small turn, so no spiral, canting or other order lies lower.", "Moments this small change their size as they turn, which the model leaves out, so the temperatures may be wrong by a factor of two or more.", "The magnons are from linear spin-wave theory without anisotropy. The higher magnons would be broadened by the electrons' spin flips. The model holds these small moments at a fixed size, so its magnons may be far off.", "The response is on a k-mesh of 343 points, with a smearing of 0.1 eV.", "A metal's distant couplings converge slowly. In our test on 142 metals of up to 16 atoms, by the force theorem, a k-mesh 1.5 times as fine, with the couplings faded out by 36 Å, changed the mean-field temperature by a median 1%. It changed those stiffnesses and magnon speeds that we would give as values by a median 3%, and one in ten by over 14%, and it reversed the order's stability against small turns in 9 of the metals."]}, "run_times": {"this_property": ["r²SCAN single point (24 atoms, 4×4×4 k-mesh, spin-polarised, light settings): 17 s on 4 vCPUs (AMD EPYC).", "r²SCAN single point with exchange couplings (24 atoms, 7×7×7 k-mesh, spin-polarised): 11 min on 8 vCPUs (Intel Xeon).", "UppASD, classical Heisenberg Monte Carlo temperature scan with the model's ground state and spin waves (4 spins and 1,164 couplings per cell, supercells of some thousands of spins): 4.1 min on 2 vCPUs (AMD EPYC).", "Together these used 98 vCPU-minutes."]}}